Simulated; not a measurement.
{"formula": "Ni2Be4Si", "space_group": "P6_3mc", "property": "electric field gradients and quadrupole couplings", "method": {"name": "r²SCAN", "program": "our DFT code", "known_error": "In our tests on 74 crystals, 83 quadrupole couplings of various elements lay typically 10% from the measured ones, and within 25% four times in five, though small ones can be far off."}, "notes": ["The gradients are for atoms at rest. Vzz is the tensor's principal value of largest size. A coupling is the size of eQVzz/h, for the isotope's tabulated quadrupole moment Q (Stone, IAEA, INDC(NDS)-0833, 2021). A site's number counts its element's sites in the structure's order."], "caution": "Some of these results are doubtful; see the notes after them.", "structure": {"cell": {"a": 4.097, "c": 8.459}, "sites": [["Ni", "2a", 0, 0, 0], ["Ni", "2b", "1/3", "2/3", 0.1357], ["Be", "2a", 0, 0, 0.2491], ["Be", "6c", 0.4999, 0.5001, 0.8785], ["Si", "2b", "1/3", "2/3", 0.6247]], "relaxed_in": "r²SCAN", "starting_structure": "a calculated one from the Alexandria database"}, "values": {"sites": {"Ni1": {"Vzz_1e21_V_per_m2": -0.44, "asymmetry": 0.0, "isotope": "61Ni", "quadrupole_coupling_size_MHz": 1.73, "highest_NQR_line_MHz": 0.864}, "Ni2": {"Vzz_1e21_V_per_m2": -1.66, "asymmetry": 0.0, "isotope": "61Ni", "quadrupole_coupling_size_MHz": 6.51, "highest_NQR_line_MHz": 3.26}, "Be1": {"Vzz_1e21_V_per_m2": -0.54, "asymmetry": 0.0, "Vzz_axis": "along c (towards a neighbouring Ni)", "isotope": "9Be", "quadrupole_coupling_size_MHz": 0.686, "highest_NQR_line_MHz": 0.343}, "Be2": {"Vzz_1e21_V_per_m2": 0.35, "asymmetry": 0.56, "Vzz_axis": "at 76° to its shortest bond (to Be)", "isotope": "9Be", "quadrupole_coupling_size_MHz": 0.454, "highest_NQR_line_MHz": 0.239}, "Si": {"Vzz_1e21_V_per_m2": 1.33, "asymmetry": 0.0}}}, "ground_state": {"method": "r²SCAN", "program": "our DFT code", "energy_above_hull_meV_per_atom": 3, "magnetic_order": "none"}, "notes_on_the_results": {"notes": ["The gradient at Ni1 and Ni2 is less sure than the known error says. In our repeats of gradients over 0.3 × 10²¹ V/m² that passed our other checks, our DFT code's and VASP's sizes differed by over a quarter at 17 of 48 sites of Ni and 12 of 44 of Ir, against 4% of all others.", "At Ni1, Ni2 and Si, a coarser mesh of k-points may change the gradient by up to a quarter, or by 0.04 × 10²¹ V/m² where it is small."]}, "run_times": {"this_property": ["Our DFT code, r²SCAN single point with electric field gradients (14 atoms, 2,048 k-points): 13 s on 16 vCPUs (Intel Xeon).", "Our DFT code, r²SCAN single point with electric field gradients (14 atoms, 864 k-points): 38 s on 4 vCPUs (Intel Xeon).", "Together these used 6.0 vCPU-minutes."]}}